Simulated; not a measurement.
{"formula": "Ti5MnSb2", "space_group": "I4/mcm", "property": "magnetocrystalline anisotropy and orbital moments", "method": {"name": "r²SCAN with spin–orbit coupling, in the projected form, by second variation, summed by tetrahedra", "program": "dft", "known_error": "On 20 ferromagnetic metals in our tests, given their measured structures and orders, it had the measured easy direction for 16 and the anisotropy constant within a factor of two for 10, but another order can reverse its sign. r²SCAN has no unique form for spins that can tilt. On 60 random magnets with small cells, in the DFT code but with smearing, older PAW data and coarser k-meshes, the spin–orbit part in its multicollinear form, which we trust less, differed from the projected form's by a median of 21%, and had the other sign for 6. In the projected form, second variation came within 10% of self-consistent runs for 56 of the 58 of those that had both."}, "notes": ["The anisotropy is for 0 K, and includes the dipolar energy. We haven't tested the orbital moments against measurements.", "An element's sites are numbered as they come in the structure.", "The remaining notes are on the crystal's structure and ground state.", "r²SCAN can give a metal moments that are too large, or that the real one lacks, and can choose the wrong order."], "structure": {"cell": {"a": 10.463, "c": 5.168}, "sites": [["Ti", "4b", 0, 0.5, 0.25], ["Ti", "16k", 0.0724, 0.2061, 0], ["Mn", "4a", 0, 0, 0.25], ["Sb", "8h", 0.1632, 0.6632, 0]], "relaxed_in": "r²SCAN", "starting_structure": "a calculated one from the Materials Project"}, "values": {"anisotropy_constant_MJ_per_m3": 0.084, "anisotropy_energy_meV_per_magnetic_atom": 0.074, "easy_axis": "c", "direction_is_clear_of_the_k_point_error": true, "spin_magnetisation_T": 0.1, "orbital_moments_μB": {"spins along c": {"Ti1": -0.004, "Ti2": -0.005, "Mn": 0.003}, "spins along a": {"Ti1": -0.009, "Ti2": -0.005, "Mn": 0.005}}}, "ground_state": {"method": "r²SCAN", "program": "dft", "energy_above_hull_meV_per_atom": 4, "magnetic_order": "ferromagnetic"}, "notes_on_the_results": {"notes": ["Spin–orbit coupling is added to the collinear state by second variation. In r²SCAN the spin moments within atomic spheres are Ti1 0.33, Ti2 −0.36, Mn 2.63 μB. The magnetic atoms are taken to be those of Mn.", "The easy axis is c. Spins at right angles to it, along a, cost 0.074 meV per magnetic atom more, so K = 0.084 MJ/m³, to within about 0.005 from the k-points and how they are summed.", "In meV per magnetic atom, the energy along a less that along c is made of −0.010 from spin–orbit coupling in second variation with smearing, +0.008 from removing the smearing and +0.076 from the dipolar fields between the atoms (without a sample's shape). Half the change in each element's spin–orbit energy is Ti −0.026, Mn +0.000, Sb +0.016. That splits what two elements cause together equally between them, and would add up to the first part if second order were exact. The shares leave out what removing the smearing adds, so they are at best a rough guide to which element causes the anisotropy.", "Orbital moments are means over a site's atoms, projected on orthogonalised (Löwdin) atomic orbitals, in second variation, and positive where parallel to the atom's spin.", "The anisotropy field 2|K|/M would be 2.06 T and the hardness 3.18, but no field, magnetic hardness or energy product is given as a value where μ₀M is under 0.2 T.", "The dipolar part is summed over the spin density of the run without spin–orbit coupling. It leaves out each atom's field on itself, taking an atom to be all the points that lie nearest to it.", "In its projected form, r²SCAN sees the spin density only along the direction that is being tested, so a tilt of the spins away from that direction has no exchange field.", "The finest k-mesh has 1,536 points. The directions' energies are summed on it by tetrahedra, which have no smearing but converge more slowly with the k-mesh. The density, the spin and orbital moments and the elements' shares have a Gaussian smearing of 0.1 eV. The PAW data and the cutoff, of 528 eV, are the defaults of the DFT code."]}, "run_times": {"this_property": ["r²SCAN single point (16 atoms, 192 k-points, spin-polarised): 30 s on 8 vCPUs (Intel Xeon).", "NumPy and SciPy, dipolar sum over the spin density: 8 s on 8 vCPUs (Intel Xeon).", "r²SCAN single point with force-theorem magnetic anisotropy, continued from the converged state (16 atoms, 192 k-points, 1,536-point k-mesh for the non-self-consistent bands, spin-polarised): 3.8 min on 8 vCPUs (Intel Xeon).", "Together these used 35 vCPU-minutes."]}}